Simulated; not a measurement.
{"series": "TaCl* → Ta* + Cl*, on the clean faces of conductors", "what_changes": "the face", "about": "These values are gathered from the members' own records, and the series may have further members that aren't given here. A pair of members is compared in the methods that have both. The methods disagree on it if two put it in opposite orders, each by more than any stated margin, and it's otherwise too close to tell if one is within that margin. Signs are counted likewise. A percentage is null where the mean size is within the margin. Agreement between methods doesn't show that they're right.", "quantities": [{"quantity": "the reaction's energy, in eV", "methods_and_checks": ["Plane-wave PAW DFT. rev-vdW-DF2 made the structures and vibrations, from starts that learned potentials proposed, and r²SCAN+rVV10, optB88-vdW and RPBE are single points on those structures. optB88-vdW is close kin to rev-vdW-DF2, so their agreement shows little, and RPBE has no dispersion, so it binds large fragments too weakly. A star marks what is adsorbed. Each fragment is alone in its cell on a clean face, where a film that grows is crowded and rough. Energies are electronic, with no zero-point energy unless they say so. Against 9 binding energies of H, O and small molecules on Ru, Rh and Ir, derived from measurements, the mean absolute error was 0.33 eV (29% of the mean size) in rev-vdW-DF2, 0.49 (43%) in r²SCAN+rVV10, 0.33 (29%) in optB88-vdW and 0.29 (25%) in RPBE. In rev-vdW-DF2, all of them were too strong. RPBE's error is mostly that of NH₃ and two alkanes, which it binds too weakly or not at all. In rev-vdW-DF2, 7 differences between them of over 0.2 eV (0.61 on average) were 25% off, and 100% had the right sign. So rev-vdW-DF2 missed our pass mark (0.2 eV and 25%, with differences under 50% off and 85% right in sign). Trends between faces are barely tested. No measured case had a halogen, a precursor or a large ligand, or was on Mo or a compound. In all 26 whole reactions that were checked against tabulated enthalpies (of metal halides, carbonyls and RuO₄), all four methods put the way from the gaseous precursor to the film too far uphill, by a mean 1.6 to 1.9 eV a molecule (47% to 57% of the mean size). Their spread doesn't show this error, and how it's shared among the steps is unknown."], "members": [{"member": "Al₃Ta(110)", "rev-vdW-DF2": 0.77, "r²SCAN+rVV10": 1.04, "optB88-vdW": 0.77, "RPBE": 0.9}, {"member": "TaSi₂(10-12)", "rev-vdW-DF2": 1.25, "r²SCAN+rVV10": 1.31, "optB88-vdW": 1.29, "RPBE": 1.46}, {"member": "ε-TaN(10-11)", "rev-vdW-DF2": 0.49, "r²SCAN+rVV10": 0.55, "optB88-vdW": 0.49, "RPBE": 0.77}], "agreement": {"margin": 0.05, "all methods but RPBE": {"on_each_member's_sign": {"agree": 3, "disagree": 0}, "on_each_pair's_order": {"agree": 3, "disagree": 0}}, "all methods": {"on_each_member's_sign": {"agree": 3, "disagree": 0}, "on_each_pair's_order": {"agree": 3, "disagree": 0}}, "r²SCAN+rVV10 against rev-vdW-DF2": {"on_each_member's_sign": {"agree": 3, "disagree": 0}, "on_each_pair's_order": {"agree": 3, "disagree": 0}, "mean_difference": 0.13, "mean_absolute_difference_as_percent_of_the_mean_size": 15.5, "mean_absolute_difference_in_changes_between_members_as_percent_of_their_mean_size": 27.6}, "optB88-vdW against rev-vdW-DF2": {"on_each_member's_sign": {"agree": 3, "disagree": 0}, "on_each_pair's_order": {"agree": 3, "disagree": 0}, "mean_difference": 0.0133, "mean_absolute_difference_as_percent_of_the_mean_size": 1.6, "mean_absolute_difference_in_changes_between_members_as_percent_of_their_mean_size": 5.3}, "RPBE against rev-vdW-DF2": {"on_each_member's_sign": {"agree": 3, "disagree": 0}, "on_each_pair's_order": {"agree": 3, "disagree": 0}, "mean_difference": 0.207, "mean_absolute_difference_as_percent_of_the_mean_size": 24.7, "mean_absolute_difference_in_changes_between_members_as_percent_of_their_mean_size": 19.7}}}, {"quantity": "the barrier, as the rise from the reactants to the highest of them, the top and the products, in eV", "methods_and_checks": ["Plane-wave PAW DFT. rev-vdW-DF2 made the structures and vibrations, from starts that learned potentials proposed, and r²SCAN+rVV10, optB88-vdW and RPBE are single points on those structures. optB88-vdW is close kin to rev-vdW-DF2, so their agreement shows little, and RPBE has no dispersion, so it binds large fragments too weakly. A star marks what is adsorbed. Each fragment is alone in its cell on a clean face, where a film that grows is crowded and rough. Energies are electronic, with no zero-point energy unless they say so. Against 15 barriers of small molecules on Ru, Rh, Ir and NiAl, derived from measurements (three are those of functionals that match molecular beams, one of them RPBE), the mean absolute error was 0.41 eV (46% of the mean size) in rev-vdW-DF2, 0.50 (55%) in r²SCAN+rVV10, 0.35 (39%) in optB88-vdW and 0.16 (18%) in RPBE. On average rev-vdW-DF2 put the 7 from the gas 0.56 eV (77%) too low, the 5 splittings on the surface 0.29 eV (31%) too low and the 3 recombinations 0.28 eV (22%) too high. In rev-vdW-DF2, 29 differences between them of over 0.2 eV (0.87 on average) were 58% off, and 86% had the right sign. So rev-vdW-DF2 missed our pass mark (0.2 eV and 25%, with differences under 50% off and 85% right in sign). RPBE met it. Trends between faces are barely tested. No measured case had a halogen, a precursor or a large ligand, or was on Mo or a silicide. In all 26 whole reactions that were checked against tabulated enthalpies (of metal halides, carbonyls and RuO₄), all four methods put the way from the gaseous precursor to the film too far uphill, by a mean 1.6 to 1.9 eV a molecule (47% to 57% of the mean size). Their spread doesn't show this error, and how it's shared among the steps is unknown."], "members": [{"member": "Al₃Ta(110)", "rev-vdW-DF2": 0.92, "r²SCAN+rVV10": 1.19, "optB88-vdW": 0.91, "RPBE": 1.05}, {"member": "TaSi₂(10-12)", "rev-vdW-DF2": 1.61, "r²SCAN+rVV10": 1.75, "optB88-vdW": 1.62, "RPBE": 1.8}, {"member": "ε-TaN(10-11)", "rev-vdW-DF2": 0.74, "r²SCAN+rVV10": 0.79, "optB88-vdW": 0.73, "RPBE": 0.92}], "agreement": {"margin": 0.05, "all methods but RPBE": {"on_each_member's_sign": {"agree": 3, "disagree": 0}, "on_each_pair's_order": {"agree": 3, "disagree": 0}}, "all methods": {"on_each_member's_sign": {"agree": 3, "disagree": 0}, "on_each_pair's_order": {"agree": 3, "disagree": 0}}, "r²SCAN+rVV10 against rev-vdW-DF2": {"on_each_member's_sign": {"agree": 3, "disagree": 0}, "on_each_pair's_order": {"agree": 3, "disagree": 0}, "mean_difference": 0.153, "mean_absolute_difference_as_percent_of_the_mean_size": 14.1, "mean_absolute_difference_in_changes_between_members_as_percent_of_their_mean_size": 25.3}, "optB88-vdW against rev-vdW-DF2": {"on_each_member's_sign": {"agree": 3, "disagree": 0}, "on_each_pair's_order": {"agree": 3, "disagree": 0}, "mean_difference": -0.00333, "mean_absolute_difference_as_percent_of_the_mean_size": 0.9, "mean_absolute_difference_in_changes_between_members_as_percent_of_their_mean_size": 2.3}, "RPBE against rev-vdW-DF2": {"on_each_member's_sign": {"agree": 3, "disagree": 0}, "on_each_pair's_order": {"agree": 3, "disagree": 0}, "mean_difference": 0.167, "mean_absolute_difference_as_percent_of_the_mean_size": 15.3, "mean_absolute_difference_in_changes_between_members_as_percent_of_their_mean_size": 6.9}}}]}